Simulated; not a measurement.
{"formula": "BeSO4", "space_group": "I-4", "property": "relaxed structure and ground state", "method": {"name": "r²SCAN0", "program": "dft", "in_general": "The crystal is relaxed with density functional theory in a plane-wave PAW code, using r²SCAN0, a hybrid of r²SCAN with a quarter of exact exchange, with spin. DFT starts from a learned potential's guess (PET-MAD or PET-OMat) where that lies near the starting structure, and from the starting structure too where the guess goes far. A few collinear magnetic orders are tried wherever a moment survives, and the relaxation keeps the starting symmetry unless such an order lowers it. All this is at 0 K, for perfectly ordered crystals, without zero-point energy, spin–orbit coupling, a Hubbard U or long-range dispersion forces. Here r²SCAN relaxes each crystal first and searches its magnetic orders. r²SCAN0 then relaxes it again on a coarser k-mesh, and its energy is corrected to the usual mesh by the change that r²SCAN shows between the two. In HSE06, where we tested it, that leaves an error of about 2 meV per atom in an insulator, and up to 20 in a metal. Where both functionals give a crystal no moments and a gap of over 0.15 eV, and r²SCAN shows that the coarser mesh displaces its structure, that is corrected in the same way."}, "structure": {"cell": {"a": 4.493, "c": 6.877}, "sites": [["Be", "2a", 0, 0, 0], ["S", "2c", 0, 0.5, 0.25], ["O", "8g", 0.1324, 0.267, 0.1302]], "relaxed_in": "r²SCAN0", "starting_structure": "a measured one from the Crystallography Open Database", "before_relaxation": {"space_group": "I-4", "cell": {"a": 4.49, "c": 6.9}, "sites": [["Be", "2a", 0, 0, 0], ["S", "2c", 0, 0.5, 0.25], ["O", "8g", 0.128, 0.266, 0.12]]}}, "values": {"volume_Å3_per_atom": 11.57, "density_g_per_cm3": 2.51, "formation_energy_eV_per_atom": -2.032, "band_gap_eV": 10.45, "least_direct_gap_eV": 10.61, "magnetic_order": "none"}, "measured": ["Measured at an unlisted temperature: a = 4.490 Å and c = 6.900 Å (Tschermaks Mineralogische und Petrographische Mitteilungen 5, 227, 1955; COD 1528540). The relaxed volume is 0.2% smaller. In the measured cell, the relaxed fractional coordinates put every atom within 0.08 Å of its measured place. One Be atom's 4 nearest O in the measured crystal lie at a mean of 1.56 Å, and in the relaxed one the same atoms lie at a mean of 1.61 Å. Either the calculation or the measurement may be at fault, since published coordinates are often much less sure than the cell."], "notes_on_the_results": {"notes": ["Relaxed BeSO₄: space group I-4, 6 atoms in the primitive cell, 11.57 Å³ per atom, 2.51 g/cm³", "Neighbours: Be has 4 O at 1.61 Å [BeO₄ tetrahedron]. S has 4 O at 1.46 Å. O has 1 S at 1.46 Å and 1 Be at 1.61 Å.", "Formation energy: −2.032 eV per atom, from hcp Be (space group P6_3/mmc), orthorhombic S₈ (space group Fddd) and O₂ molecules.", "Magnetism: no moments.", "r²SCAN had relaxed the crystal to 11.63 Å³ per atom.", "Band gap (r²SCAN0): 10.45 eV, indirect, from the zone-boundary point k = (0.5, 0, 0.5) to Γ. The least direct gap is 10.61 eV, at Γ. On this structure r²SCAN's gap is 8.05 eV, and its least direct gap is 8.21 eV. Here k is in the reciprocal axes of the conventional cell."]}, "run_times": {"this_calculation": ["r²SCAN single point, 4 runs (6 atoms): from 3 s (4×4×4 k-mesh) to 7 s (576 k-points) on 4 vCPUs (AMD EPYC), summing to 21 s.", "r²SCAN relaxation (6 atoms, 5×5×5 k-mesh, 6 steps): 8 s on 4 vCPUs (AMD EPYC).", "r²SCAN0 relaxation (6 atoms, 4×4×4 k-mesh, 5 steps): 7 s on 16 vCPUs (AMD EPYC).", "r²SCAN single point with band energies, 2 runs (6 atoms, 5×5×5 k-mesh): 4 s (bands at 25 k-points) and 5 s (bands at 128 k-points) on 4 vCPUs (AMD EPYC).", "r²SCAN0 single point with band energies (6 atoms, 75 k-points, bands at 3 k-points): 6 s on 16 vCPUs (AMD EPYC).", "Together these used 6.0 vCPU-minutes."]}}